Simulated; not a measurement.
{"property": "formation energy and charge levels of a defect in a 2D semiconductor or insulator", "host": "monolayer WS₂ (2H)", "formula": "WS2", "defect": "Fe on a site of S", "symbol": "Fe_S", "series": ["Atoms on a site of S, in monolayer WS₂, with what is put in changing", "Monolayers with Fe on the site of an anion, with the host changing"], "method": "Plane-wave PAW DFT in our DFT code, on a free-standing monolayer that repeats only in its plane, with no symmetry and no vibrations. r²SCAN+rVV10 made 77 rough relaxations in a cell of 48 sites at one k-point, from different sites, remade bonds, random moves and net spins, and from the lowest neutral shapes among 120 relaxations in the learned potential PET-MAD and in another. r²SCAN+rVV10 relaxed the lowest few at each charge in the main cell of 108 sites at Γ, and HSE06, which has no dispersion here, relaxed the lowest few of those, and each charge's shape at the next. r²SCAN+rVV10 also tried HSE06's lowest. rev-vdW-DF2 relaxed only r²SCAN+rVV10's lowest, or failing that HSE06's. Each of these three functionals has its own lattice, which is held. Forces were brought under 0.025 eV/Å. The charges from −2 to +2 were tried. The screened hybrid is a single point on HSE06's structure. It is r²SCAN with a share of exact exchange that follows the sheet's calculated screening, from 7% at short range to 100% at long range. Spin–orbit coupling is only in the values that name it, which are single points with any moment along the normal. Each listed charge's lowest state in the main cell was tested by our DFT code's search for lower electronic states. A charged cell is corrected to a lone defect by our own form of the dielectric-slab correction (after Komsa and others, Phys. Rev. X 4, 031044), with r²SCAN+rVV10's static polarisabilities and the far atoms' potentials.", "lab_check_and_known_error": "This kind missed its lab check for levels, sites and ionisation energies, and passed it for the type of doping. The levels were measured by tunnelling in Mo and W dichalcogenides on substrates, while these sheets are free, and are themselves uncertain by 0.1 to 0.35 eV. With spin–orbit shifts added, HSE06's one-electron levels missed 21 measured depths by 0.30 eV on average (14% of the gap, against a mark of 10%), mostly by being shallower, and ordered 87% of clearly different pairs rightly. Its charge transition levels missed 12 by 0.29 eV (15%), the screened hybrid's by 0.27 (14%), and both ordered only 55% rightly. HSE06 had the measured type of doping in 24 of 26 cases, and the site, shape or spin in 10 of 14, some of them measured on thicker crystals, and two hosts' ionisation energies missed by 3% on average. Before doubtful measurements were set aside those were 25 of 29, 10 of 15 and, for three hosts, 6%. No formation energy was checked against a measurement. In r²SCAN+rVV10, and mostly in Mo and W dichalcogenides, a cell about twice as large moved formation energies and levels by 0.02 eV on average (under 1% of the mean energy or gap), though a shallow carrier's can move by 0.2. In that functional VASP repeated 49 formation energies to 0.02 eV on average (0.7% of their mean size), and 99 levels to under 0.01 eV (0.3% of the gap). In 59 cases from across this kind, a search with three times the starts found an HSE06 state that was over 0.1 eV lower (4% of a typical gap) at 10 of 195 charges, by up to 0.85 eV, though at none in a Mo or W dichalcogenide.", "definitions": "A defect counts as named while its guests stay near their sites and no other atom leaves its own by most of a bond. Other defects of the same atoms, such as swaps, weren't searched in full. Charge transition levels are thermodynamic, between the lowest shapes and spins found at each charge, and include the weakly screened energy of charging a sheet in vacuum. Of the band gaps, only the screened hybrid's and G₀W₀'s have that energy too, so a level just beyond another method's edge (a negative depth) can be inside a free sheet's gap. The screened hybrid's depths can be a few tenths of an eV too large, as its gap is mostly wider than G₀W₀'s and lacks spin–orbit coupling. A substrate or a dielectric would narrow the gap, and make donors and acceptors shallower. A carrier spreads over the cell if its mean weight on the outer half of the atoms is over 60% of that on all. A charge that is only such a carrier isn't counted, and a method that doesn't hold a charge has no value for its levels. A defect that is positive at mid-gap acts as a donor, and one that is negative as an acceptor, while a neutral one may still be a deep trap. There two charges are given where a level lies within 0.1 eV, and a neutral defect's spread carrier counts as given up. The screening length is 2π times the in-plane polarisability. One-electron levels are Kohn–Sham eigenvalues above that method's valence band, aligned by the far atoms with no charge correction. They're among the ten bands on either side of the last filled one, less those that spread over the cell. Without spin or spin–orbit coupling each holds two electrons. HSE06's solid reservoirs have r²SCAN+rVV10's cells, which are scaled to its own minimum unless they hold layers, chains or molecules. In a limit that is rich in one of the host's elements, the monolayer sets the other's, and no further compound is considered. A method in which the monolayer is unstable against its elements has no such limits. Heights count from the bent sheet, and nearest atoms are in Å from the defect's middle, with z along the normal. Moments are Hirshfeld's. A small v is a vacancy.", "notes": ["The functionals differ over magnetic metals, and HSE06 suits them least, so formation energies from metallic Fe are less sure, though the levels don't rest on that. In HSE06, r²SCAN+rVV10 and rev-vdW-DF2 that metal has 2.9, 2.6 and 2.1 μB, and a cohesion of 3.3, 4.9 and 5.0 eV an atom.", "Fe_S(0) has another spin within 0.05 eV in HSE06, so its spin is undecided.", "Fe_S(0) has opposed moments in HSE06, which favours them, so it may be a broken-symmetry stand-in for the true spin state. Its largest moment is 3.0 μB there, and 2.7 in r²SCAN+rVV10.", "At the charge +2, HSE06 didn't hold a further hole at the defect.", "In HSE06 the level to the charge -2 lies well inside the conduction band, and isn't listed."], "host_values": {"lattice_constants_Å": {"HSE06": [3.159], "r²SCAN+rVV10": [3.17], "rev-vdW-DF2": [3.173]}, "bonds_in_HSE06_Å": {"W–S": [2.4]}, "band_gap_eV": {"HSE06": 2.36, "screened hybrid": 2.93, "r²SCAN+rVV10": 1.97, "rev-vdW-DF2": 1.86, "r²SCAN+rVV10 with spin–orbit coupling": 1.71, "G₀W₀ from r²SCAN, on HSE06's structure": 2.7}, "valence_band_from_the_vacuum_eV": {"HSE06": -6.11, "screened hybrid": -6.43, "r²SCAN+rVV10": -5.95, "rev-vdW-DF2": -5.93, "r²SCAN+rVV10 with spin–orbit coupling": -5.72}, "static_screening_length_in_r²SCAN+rVV10_Å": 37.7, "formation_energy_eV_per_formula_unit": {"HSE06": -2.74, "r²SCAN+rVV10": -2.55, "rev-vdW-DF2": -2.49}}, "formation_energy_when_neutral_eV": {"from bcc Fe and α-S": {"HSE06": 3.79, "r²SCAN+rVV10": 4.36, "rev-vdW-DF2": 4.3}, "on the two limits": "They are lower bounds, since a guest's own compounds with the host's elements may form first, which can raise them by several eV.", "W-rich, with Fe from bcc Fe": {"HSE06": 2.42, "r²SCAN+rVV10": 3.08, "rev-vdW-DF2": 3.05}, "S-rich, with Fe from bcc Fe": {"HSE06": 3.79, "r²SCAN+rVV10": 4.36, "rev-vdW-DF2": 4.3}}, "charge_with_the_Fermi_level_at_mid_gap": {"HSE06": "0", "screened hybrid": "0", "r²SCAN+rVV10": "0", "rev-vdW-DF2": "0"}, "charges_stable_within_the_gap": {"HSE06": [1, 0, -1], "screened hybrid": [1, 0, -1]}, "charge_transition_levels": [{"transition": "(+1/0)", "from_the_vacuum_eV": {"HSE06": -5.23, "screened hybrid": -5.26, "r²SCAN+rVV10": -5.32, "rev-vdW-DF2": -5.53, "r²SCAN+rVV10 with spin–orbit coupling": -5.31}, "above_the_valence_band_eV": {"HSE06": 0.88, "screened hybrid": 1.17, "r²SCAN+rVV10": 0.63, "rev-vdW-DF2": 0.4, "r²SCAN+rVV10 with spin–orbit coupling": 0.42}, "below_the_conduction_band_eV": {"HSE06": 1.48, "screened hybrid": 1.75, "r²SCAN+rVV10": 1.34, "rev-vdW-DF2": 1.46, "r²SCAN+rVV10 with spin–orbit coupling": 1.29}}, {"transition": "(0/-1)", "from_the_vacuum_eV": {"HSE06": -4.11, "screened hybrid": -4.1, "r²SCAN+rVV10": -4.02, "rev-vdW-DF2": -3.84, "r²SCAN+rVV10 with spin–orbit coupling": -4.01}, "above_the_valence_band_eV": {"HSE06": 2.0, "screened hybrid": 2.33, "r²SCAN+rVV10": 1.93, "rev-vdW-DF2": 2.09, "r²SCAN+rVV10 with spin–orbit coupling": 1.71}, "below_the_conduction_band_eV": {"HSE06": 0.36, "screened hybrid": 0.6, "r²SCAN+rVV10": 0.04, "rev-vdW-DF2": -0.23, "r²SCAN+rVV10 with spin–orbit coupling": 0.0}}], "agreement_of_the_methods": "HSE06, r²SCAN+rVV10 and rev-vdW-DF2 agree on the sign of the formation energy from the elements, and span 0.57 eV, or 13% of the largest. HSE06, screened hybrid, r²SCAN+rVV10 and rev-vdW-DF2 agree on its charge at mid-gap. From the vacuum, the 4 functionals' (+1/0) levels span 0.30 eV, or 13% of HSE06's gap. From the vacuum, the 4 functionals' (0/-1) levels span 0.27 eV, or 11% of HSE06's gap.", "states": [{"charge": 1, "method": "HSE06", "net_spin_μB": 3, "structure": "One Fe lies 0.33 Å outwards from a site of S, with 3 W at 2.63 (×2) and 2.65 Å.", "largest_moments_μB": ["Fe 3.20", "W -0.08", "W -0.08", "W -0.08"], "Bader_charges_e": ["Fe +0.49"], "one_electron_levels_in_the_gap_eV": {"HSE06": ["1.53 (×2): up, empty, 58% on W, 29% on S, 13% on Fe", "2.35: up, empty, 41% on Fe, 31% on W, 28% on S", "1.74 (×2): down, empty, 48% on W, 26% on S, 26% on Fe"], "r²SCAN+rVV10 with spin–orbit coupling": ["0.88 (×2): empty", "0.94: empty", "0.98: empty", "1.25: empty", "1.34: empty", "1.43: empty", "1.70: empty"]}, "charge_correction_eV": 0.85, "nearest_atoms": ["Fe 0.00 0.00 1.82", "W -1.57 0.89 -0.12", "W -0.02 -1.79 -0.12", "W 1.53 0.90 -0.12", "S 3.06 -0.01 1.50", "S 1.53 -2.66 1.50", "S 1.52 2.67 1.50", "S -1.55 2.68 1.50", "S -3.10 -0.01 1.50", "S -1.57 -2.67 1.50", "S -0.02 0.00 -1.69"]}, {"charge": 0, "method": "HSE06", "net_spin_μB": 2, "structure": "One Fe lies 0.31 Å outwards from a site of S, with 3 W at 2.61 and 2.65 (×2) Å.", "largest_moments_μB": ["Fe 3.04", "W -0.33", "W -0.33", "W -0.24"], "Bader_charges_e": ["Fe +0.46"], "one_electron_levels_in_the_gap_eV": {"HSE06": ["2.00 (×2): up, empty, 59% on W, 30% on S, 12% on Fe", "0.26: down, filled, 56% on W, 27% on S, 17% on Fe"], "r²SCAN+rVV10 with spin–orbit coupling": ["0.75: filled", "1.32: empty", "1.44: empty"]}, "nearest_atoms": ["Fe 0.00 0.00 1.80", "W 0.00 -1.77 -0.11", "W 1.58 0.91 -0.12", "W -1.57 0.91 -0.12", "S -1.55 -2.64 1.50", "S 1.56 -2.64 1.50", "S -1.54 2.68 1.50", "S 1.54 2.68 1.50", "S -3.10 0.02 1.49", "S 3.11 0.01 1.49", "S 0.00 0.03 -1.68"], "next_states_found": [{"higher_by_eV": {"HSE06": 0.01}, "net_spin_μB": 4, "structure": "One Fe lies 0.28 Å outwards and 0.15 Å sideways from a site of S, with 3 W at 2.61 (×2) and 2.65 Å."}]}, {"charge": -1, "method": "HSE06", "net_spin_μB": 5, "structure": "One Fe lies 0.24 Å outwards from a site of S, with 3 W at 2.61 Å.", "largest_moments_μB": ["Fe 3.52", "W 0.33", "W 0.33", "W 0.33"], "Bader_charges_e": ["Fe +0.47"], "one_electron_levels_in_the_gap_eV": {"HSE06": ["1.32 (×2): up, filled, 59% on W, 28% on S, 14% on Fe", "0.01: down, filled, 57% on W, 42% on S"], "r²SCAN+rVV10 with spin–orbit coupling": ["1.12: filled", "1.23: filled"]}, "charge_correction_eV": 0.73, "nearest_atoms": ["Fe 0.00 0.00 1.74", "W -1.60 0.92 -0.11", "W -0.01 -1.84 -0.11", "W 1.59 0.92 -0.11", "S 1.55 -2.68 1.51", "S 3.10 0.00 1.51", "S 1.54 2.69 1.51", "S -3.11 0.00 1.51", "S -1.55 2.69 1.51", "S -1.56 -2.68 1.51", "S -0.01 0.00 -1.64"], "next_states_found": [{"higher_by_eV": {"HSE06": 0.14}, "net_spin_μB": 3, "structure": "One Fe lies 0.27 Å outwards and 0.08 Å sideways from a site of S, with 3 W at 2.60 and 2.63 (×2) Å. Its moments are opposed (a broken-symmetry state), so this isn't a true gap between multiplets."}]}], "run_times": ["r²SCAN+rVV10 single point in our DFT code (48 atoms): 13 s on 4 vCPUs (AMD EPYC).", "r²SCAN+rVV10 rough relaxations of the search, up to eight in turn, in our DFT code, 17 runs (48 atoms): 74 to 3,483 s each on 4 vCPUs (AMD EPYC, Intel Xeon).", "relaxations with a learned potential, and not DFT (48 atoms): 9 s on one shared H100.", "relaxations with the learned potential PET-MAD, and not DFT (48 atoms): 64 s on 16 vCPUs (Intel Xeon).", "r²SCAN+rVV10 single point in our DFT code, 6 runs (108 atoms): 25 to 437 s each on 16 vCPUs (AMD EPYC, Intel Xeon).", "r²SCAN+rVV10 relaxation in our DFT code, 11 runs (108 atoms): 73 to 492 s each on 16 vCPUs (AMD EPYC, Intel Xeon, Intel Xeon 6975P-C).", "HSE06 single point in our DFT code (108 atoms): 15 s on one H200.", "HSE06 relaxation in our DFT code, 7 runs (108 atoms): 13 to 37 s each on one H200.", "HSE06 relaxation in our DFT code (108 atoms): 1,267 s on 16 vCPUs (Intel Xeon).", "HSE06 search for a lower electronic state in our DFT code, 4 runs (108 atoms): 1,796 to 7,685 s each on 16 vCPUs (Intel Xeon).", "r²SCAN+rVV10 search for a lower electronic state in our DFT code, 4 runs (108 atoms): 263 to 1,025 s each on 16 vCPUs (AMD EPYC, Intel Xeon).", "screened hybrid single point in our DFT code (108 atoms): 26 s on one H100.", "screened hybrid single point with a search for a lower electronic state in our DFT code, in which at least one calculation stopped for want of memory, 2 runs (108 atoms): 2,303 to 4,912 s each on 16 vCPUs (AMD EPYC, AMD EPYC 9755).", "screened hybrid single point with a search for a lower electronic state in our DFT code, 2 runs (108 atoms): 1,116 to 2,344 s each on 60 vCPUs (AMD EPYC, Intel Xeon).", "rev-vdW-DF2 single point in our DFT code (108 atoms): 19 s on 16 vCPUs (AMD EPYC).", "rev-vdW-DF2 relaxation with a search for a lower electronic state in our DFT code, 4 runs (108 atoms): 107 to 546 s each on 16 vCPUs (AMD EPYC, AMD EPYC 9755, Intel Xeon).", "r²SCAN+rVV10 spin–orbit single point in our DFT code (108 atoms): 12 s on one H200.", "r²SCAN+rVV10 spin–orbit single point with a search for a lower electronic state in our DFT code, 4 runs (108 atoms): 620 to 4,034 s each on 32 vCPUs (Intel Xeon).", "screened hybrid single point with a search for a lower electronic state in our DFT code, 2 runs (108 atoms): 4,338 to 4,617 s each on 32 vCPUs (AMD EPYC)."]}